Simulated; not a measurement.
{"formula": "CsAu(SeO4)2", "space_group": "C2/m", "property": "orbital make-up of the electronic states", "method": {"name": "r²SCAN, with Löwdin's projections of the states", "program": "our DFT code", "known_error": "In our tests on 61 crystals, our DFT code and VASP agreed within 0.05 eV on a centre and 1 point on a share nine times in ten, but another choice of orbitals often changes a share by 10 to 60% of itself, and typically moves a centre by 0.1 eV, or by 0.3 for an early metal's d and 0.7 for a metal's p."}, "notes": ["Our DFT code projects the states on free atoms' orbitals, made orthogonal by Löwdin's method, and our own script averages over energy, so counts and shares are approximate.", "A shell's centre is the mean energy of the middle 80% of its filled states, over all its element's atoms, and its marks are the means around their 10% and 90% points. Its count includes its share of the bonds, so a formally empty shell has one too.", "What a shell has below the lowest energy that is counted, as in the 2s bands of N, O and F, is left out, so its count can be short.", "Energies are from the valence-band top, and states are counted down to −12 eV, or −17 for Cs 5p. A shell may have gaps between its marks, so its centre is a mean and needn't be a level. Weight in a distant band can pull a mark far out, and the centre too.", "The shares of the highest filled and the lowest empty state are means over any states that are degenerate with them. Those within 0.3 eV can differ, since a flatter band nearby can outweigh that state.", "The rest of the states lies in shells that aren't named, such as most elements' outer s, or in no orbital, as between the atoms. Most metals' empty p shells aren't projected on, so their neighbours' counts and shares take in part of that weight.", "The empty d shell of Cs isn't projected on, so the other atoms' shares take in part of that weight.", "These states are calculated without spin–orbit coupling, which would split Au 5d, Cs 5p and Se 4p.", "The remaining notes are on the crystal's structure and ground state.", "In our tests on compounds of Rh, Ir, Pd, Pt or Au with oxygen or a halogen, the gap in r²SCAN was typically 30 to 50% narrower than HSE06's, which may itself be too wide."], "structure": {"cell": {"a": 10.831, "b": 5.298, "c": 7.909, "beta": 115.32}, "sites": [["Cs", "2a", 0, 0, 0], ["Au", "2d", 0, 0.5, 0.5], ["Se", "4i", 0.1949, 0, 0.6446], ["O", "4i", 0.1758, 0, 0.4314], ["O", "4i", 0.3467, 0, 0.8111], ["O", "8j", 0.1124, 0.2482, 0.6918]], "relaxed_in": "r²SCAN", "starting_structure": "a calculated one, made by putting other elements into a structure from the Materials Project or the Crystallography Open Database and relaxing it with the learned potential PET-OMat"}, "values": {"filled_shells": {"Cs 5p": {"electrons_per_atom": 6.0, "centre_eV": -5.1, "lower_mark_eV": -5.7, "upper_mark_eV": -4.1}, "Au 5d": {"electrons_per_atom": 8.8, "centre_eV": -3.33, "lower_mark_eV": -6.4, "upper_mark_eV": -0.9}, "Se 4p": {"electrons_per_atom": 1.5, "centre_eV": -5.39, "lower_mark_eV": -7.2, "upper_mark_eV": -2.6}, "O 2p": {"electrons_per_atom": 4.8, "centre_eV": -2.49, "lower_mark_eV": -6.5, "upper_mark_eV": -0.5}}, "shares_within_0.3_eV_of_the_valence_band_top_percent": {"O 2p": 81, "Au 5d": 17, "the rest": 1}, "shares_within_0.3_eV_of_the_conduction_band_bottom_percent": {"O 2p": 47, "Au 5d": 39, "Se 4p": 3, "the rest": 11}, "shares_of_the_highest_filled_state_percent": {"O 2p": 77, "Au 5d": 22, "the rest": 1}, "shares_of_the_lowest_empty_state_percent": {"O 2p": 47, "Au 5d": 39, "Se 4p": 3, "the rest": 11}}, "ground_state": {"method": "r²SCAN", "program": "our DFT code", "energy_above_hull_meV_per_atom": 0, "magnetic_order": "none"}, "notes_on_the_results": {"notes": ["The highest energy at which Cs 5p holds most of the states is −5.08 eV, with no empty range between that and the next filled states."]}, "run_times": {"this_property": ["Our DFT code, r²SCAN single point with density of states (12 atoms, 6×6×6 k-mesh, 13×13×13 k-mesh for the density of states): 33 s on 16 vCPUs (AMD EPYC)."]}}